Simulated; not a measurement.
{"series": "Substitutes for P, and its vacancy, at the perfect 60° dislocation (In core) in InP", "what_changes": "the defect", "about": "These values are gathered from the members' own records, and the series may have further members that aren't given here. A pair of members is compared in the methods that have both. The methods disagree on it if two put it in opposite orders, each by more than any stated margin, and it's otherwise too close to tell if one is within that margin. Signs are counted likewise. A percentage is null where the mean size is within the margin. Agreement between methods doesn't show that they're right.", "quantities": [{"quantity": "the binding energy at the best place found, with the Fermi level at mid-gap unless a note says otherwise, in eV (positive for attraction)", "methods_and_checks": ["Plane-wave PAW DFT, on periodic arrays of dislocations 1 to 4 nm apart. r²SCAN relaxed the structures, and the other methods are single points. This kind of calculation missed its small check against measurements. In Si, r²SCAN binds neutral O 44% and neutral B 90% more strongly than measured, and neutral Au 53% more weakly, though measurements average over sites. A weaker check of sites, mostly against images of nitride alloys, passed with 9 of 10: in eight cases in GaN, AlN and diamond (four from one experiment) r²SCAN puts the solute on the observed side of the core, as its size alone would, and in GaN it picks the dislocation that gathers more Al, but not the one that gathers more Mg. Binding energies in other hosts, and the charge levels, are unchecked."], "members": [{"member": "vacancy", "note": "Its charge is +1 at the core and +1 in the perfect crystal. Its record lists doubts.", "r²SCAN": 1.04, "HSE06": 1.02, "dielectric-dependent r²SCAN hybrid": 1.02}, {"member": "C", "note": "Its charge is −1 at the core and −1 in the perfect crystal. Its record lists doubts.", "r²SCAN": 0.38, "HSE06": 0.43, "dielectric-dependent r²SCAN hybrid": 0.42}, {"member": "N", "r²SCAN": 0.61, "HSE06": 0.67, "dielectric-dependent r²SCAN hybrid": 0.65}, {"member": "O", "note": "Its charge is +1 at the core and +1 in the perfect crystal. Its record lists doubts.", "r²SCAN": 0.75, "HSE06": 0.79, "dielectric-dependent r²SCAN hybrid": 0.78}, {"member": "Si", "note": "Its charge is −1 at the core and −1 in the perfect crystal. Its record lists doubts.", "r²SCAN": 0.7, "HSE06": 0.73, "dielectric-dependent r²SCAN hybrid": 0.72}, {"member": "S", "note": "Its charge is +1 at the core and +1 in the perfect crystal. Its record lists doubts.", "r²SCAN": 0.19, "HSE06": 0.18, "dielectric-dependent r²SCAN hybrid": 0.19}, {"member": "Ga", "r²SCAN": 1.24, "HSE06": 1.36, "dielectric-dependent r²SCAN hybrid": 1.25}, {"member": "Ge", "note": "Its charge is −1 at the core and −1 in the perfect crystal. Its record lists doubts.", "r²SCAN": 0.8, "HSE06": 0.84, "dielectric-dependent r²SCAN hybrid": 0.82}, {"member": "As", "r²SCAN": 0.24, "HSE06": 0.25, "dielectric-dependent r²SCAN hybrid": 0.24}, {"member": "Se", "note": "Its charge is +1 at the core and +1 in the perfect crystal. Its record lists doubts.", "r²SCAN": 0.07, "HSE06": 0.06, "dielectric-dependent r²SCAN hybrid": 0.07}, {"member": "In", "note": "Its charge is −1 at the core and +1 in the perfect crystal. Its record lists doubts.", "r²SCAN": 1.48, "HSE06": 1.41, "dielectric-dependent r²SCAN hybrid": 1.5}, {"member": "Sb", "r²SCAN": 0.75, "HSE06": 0.76, "dielectric-dependent r²SCAN hybrid": 0.77}, {"member": "Te", "note": "Its charge is +1 at the core and +1 in the perfect crystal. Its record lists doubts.", "r²SCAN": 0.41, "HSE06": 0.42, "dielectric-dependent r²SCAN hybrid": 0.43}, {"member": "Bi", "r²SCAN": 0.96, "HSE06": 0.97, "dielectric-dependent r²SCAN hybrid": 0.99}], "agreement": {"margin": 0.03, "all methods": {"on_each_member's_sign": {"agree": 14, "disagree": 0}, "on_each_pair's_order": {"agree": 87, "disagree": 0, "too_close_to_tell": 4}}, "HSE06 against r²SCAN": {"on_each_member's_sign": {"agree": 14, "disagree": 0}, "on_each_pair's_order": {"agree": 88, "disagree": 0, "too_close_to_tell": 3}, "mean_difference": 0.0193, "mean_absolute_difference_as_percent_of_the_mean_size": 5.1, "mean_absolute_difference_in_changes_between_members_as_percent_of_their_mean_size": 10.2}, "dielectric-dependent r²SCAN hybrid against r²SCAN": {"on_each_member's_sign": {"agree": 14, "disagree": 0}, "on_each_pair's_order": {"agree": 88, "disagree": 0, "too_close_to_tell": 3}, "mean_difference": 0.0164, "mean_absolute_difference_as_percent_of_the_mean_size": 2.8, "mean_absolute_difference_in_changes_between_members_as_percent_of_their_mean_size": 4.0}}}]}